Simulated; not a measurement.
{"series": "A metal's adatom takes a ligand from the terrace and desorbs (the metal and its face: Cu on Cu(111); the atoms of that element that it already has: 1; its other ligands, which are O atoms: 0; the atoms of that element on the cell's terrace: 1)", "what_changes": "the element that it takes", "about": "These values are gathered from the members' own records, and the series may have further members that aren't given here. A pair of members is compared in the methods that have both. The methods disagree on it if two put it in opposite orders, each by more than any stated margin, and it's otherwise too close to tell if one is within that margin. Signs are counted likewise. A percentage is null where the mean size is within the margin. Agreement between methods doesn't show that they're right.", "quantities": [{"quantity": "the barrier to the ligand's uptake, from the lowest earlier minimum, in eV", "methods_and_checks": ["Plane-wave PAW DFT on slabs in the DFT code, with no zero-point terms. A learned potential proposed the structures, r²SCAN+rVV10 converged them, and any other method is a single point on those. This sort of step hasn't been checked against measurements. In a related check of 14 measured bonds of H, O, Cl and I atoms to metals, r²SCAN+rVV10 overbound by a mean 12% (28% in the four with a halogen), where RPBE erred by 5%. RPBE has no dispersion term, so can put a state that dispersion binds, as it does a large adsorbed molecule, far too high. The methods' agreement is therefore also counted without it. Each member's path starts from just one arrangement. So a difference of several tenths of an eV, or as much as a barrier itself, may only reflect the side from which the ligand comes, or a missed path."], "members": [{"member": "F", "note": "Its own record lists a doubt. The barrier counts from before a move of 2.5 Å to the path's start, whose own saddle wasn't located. ", "r²SCAN+rVV10": 0.26, "rev-vdW-DF2": 0.22, "RPBE": 0.21}, {"member": "Cl", "note": "Its own record lists a doubt. Its saddle is very loose, or another motion's. The barrier's saddle is that of the approach across the terrace, with the new bond's atoms still 3.3 Å apart. The barrier counts from before a move of 4.6 Å to the path's start, whose own saddle wasn't located. ", "r²SCAN+rVV10": 0.19, "rev-vdW-DF2": 0.19, "RPBE": 0.2}, {"member": "Br", "note": "Its own record lists a doubt. The barrier counts from before a move of 2.1 Å to the path's start, whose own saddle wasn't located. ", "r²SCAN+rVV10": 0.11, "rev-vdW-DF2": 0.1, "RPBE": 0.08}, {"member": "I", "note": "Its own record lists a doubt.", "r²SCAN+rVV10": 0.08, "rev-vdW-DF2": 0.08, "RPBE": 0.07}], "agreement": {"margin": 0.03, "all methods but RPBE": {"on_each_member's_sign": {"agree": 4, "disagree": 0}, "on_each_pair's_order": {"agree": 4, "disagree": 0, "too_close_to_tell": 2}}, "all methods": {"on_each_member's_sign": {"agree": 4, "disagree": 0}, "on_each_pair's_order": {"agree": 4, "disagree": 0, "too_close_to_tell": 2}}, "rev-vdW-DF2 against r²SCAN+rVV10": {"on_each_member's_sign": {"agree": 4, "disagree": 0}, "on_each_pair's_order": {"agree": 4, "disagree": 0, "too_close_to_tell": 2}, "mean_difference": -0.0125, "mean_absolute_difference_as_percent_of_the_mean_size": 7.8, "mean_absolute_difference_in_changes_between_members_as_percent_of_their_mean_size": 21.0}, "RPBE against r²SCAN+rVV10": {"on_each_member's_sign": {"agree": 4, "disagree": 0}, "on_each_pair's_order": {"agree": 4, "disagree": 0, "too_close_to_tell": 2}, "mean_difference": -0.02, "mean_absolute_difference_as_percent_of_the_mean_size": 15.6, "mean_absolute_difference_in_changes_between_members_as_percent_of_their_mean_size": 32.3}}}, {"quantity": "the reaction energy of the ligand's uptake, to the lowest adsorbed product found, in eV", "methods_and_checks": ["Plane-wave PAW DFT on slabs in the DFT code, with no zero-point terms. A learned potential proposed the structures, r²SCAN+rVV10 converged them, and any other method is a single point on those. This sort of step hasn't been checked against measurements. In a related check of 14 measured bonds of H, O, Cl and I atoms to metals, r²SCAN+rVV10 overbound by a mean 12% (28% in the four with a halogen), where RPBE erred by 5%. RPBE has no dispersion term, so can put a state that dispersion binds, as it does a large adsorbed molecule, far too high. The methods' agreement is therefore also counted without it."], "members": [{"member": "F", "note": "Its own record lists a doubt.", "r²SCAN+rVV10": -0.32, "rev-vdW-DF2": -0.37, "RPBE": -0.44}, {"member": "Cl", "note": "Its own record lists a doubt.", "r²SCAN+rVV10": -0.12, "rev-vdW-DF2": -0.17, "RPBE": -0.27}, {"member": "Br", "note": "Its own record lists a doubt.", "r²SCAN+rVV10": -0.04, "rev-vdW-DF2": -0.07, "RPBE": -0.14}, {"member": "I", "note": "Its own record lists a doubt.", "r²SCAN+rVV10": -0.17, "rev-vdW-DF2": -0.16, "RPBE": -0.19}], "agreement": {"margin": 0.03, "all methods but RPBE": {"on_each_member's_sign": {"agree": 4, "disagree": 0}, "on_each_pair's_order": {"agree": 5, "disagree": 0, "too_close_to_tell": 1}}, "all methods": {"on_each_member's_sign": {"agree": 4, "disagree": 0}, "on_each_pair's_order": {"agree": 5, "disagree": 1}}, "rev-vdW-DF2 against r²SCAN+rVV10": {"on_each_member's_sign": {"agree": 4, "disagree": 0}, "on_each_pair's_order": {"agree": 5, "disagree": 0, "too_close_to_tell": 1}, "mean_difference": -0.03, "mean_absolute_difference_as_percent_of_the_mean_size": 21.5, "mean_absolute_difference_in_changes_between_members_as_percent_of_their_mean_size": 22.5}, "RPBE against r²SCAN+rVV10": {"on_each_member's_sign": {"agree": 4, "disagree": 0}, "on_each_pair's_order": {"agree": 5, "disagree": 1}, "mean_difference": -0.0975, "mean_absolute_difference_as_percent_of_the_mean_size": 60.0, "mean_absolute_difference_in_changes_between_members_as_percent_of_their_mean_size": 46.1}}}, {"quantity": "the desorption energy of the lowest adsorbed product found, in eV", "methods_and_checks": ["Plane-wave PAW DFT on slabs in the DFT code, with no zero-point terms. A learned potential proposed the structures, r²SCAN+rVV10 converged them, and any other method is a single point on those. This sort of step hasn't been checked against measurements. In a related check of 14 measured bonds of H, O, Cl and I atoms to metals, r²SCAN+rVV10 overbound by a mean 12% (28% in the four with a halogen), where RPBE erred by 5%. RPBE has no dispersion term, so can put a state that dispersion binds, as it does a large adsorbed molecule, far too high. The methods' agreement is therefore also counted without it."], "members": [{"member": "F", "note": "Its own record lists a doubt.", "r²SCAN+rVV10": 3.16, "rev-vdW-DF2": 2.76, "RPBE": 1.88}, {"member": "Cl", "note": "Its own record lists a doubt.", "r²SCAN+rVV10": 3.4, "rev-vdW-DF2": 2.92, "RPBE": 1.85}, {"member": "Br", "note": "Its own record lists a doubt.", "r²SCAN+rVV10": 3.51, "rev-vdW-DF2": 2.96, "RPBE": 1.8}, {"member": "I", "note": "Its own record lists a doubt.", "r²SCAN+rVV10": 3.95, "rev-vdW-DF2": 3.31, "RPBE": 1.94}], "agreement": {"margin": 0.03, "all methods but RPBE": {"on_each_member's_sign": {"agree": 4, "disagree": 0}, "on_each_pair's_order": {"agree": 6, "disagree": 0}}, "all methods": {"on_each_member's_sign": {"agree": 4, "disagree": 0}, "on_each_pair's_order": {"agree": 3, "disagree": 2, "too_close_to_tell": 1}}, "rev-vdW-DF2 against r²SCAN+rVV10": {"on_each_member's_sign": {"agree": 4, "disagree": 0}, "on_each_pair's_order": {"agree": 6, "disagree": 0}, "mean_difference": -0.518, "mean_absolute_difference_as_percent_of_the_mean_size": 14.8, "mean_absolute_difference_in_changes_between_members_as_percent_of_their_mean_size": 31.9}, "RPBE against r²SCAN+rVV10": {"on_each_member's_sign": {"agree": 4, "disagree": 0}, "on_each_pair's_order": {"agree": 3, "disagree": 2, "too_close_to_tell": 1}, "mean_difference": -1.64, "mean_absolute_difference_as_percent_of_the_mean_size": 46.7, "mean_absolute_difference_in_changes_between_members_as_percent_of_their_mean_size": 94.8}}}, {"quantity": "the reaction energy, to the product in the gas, in eV", "methods_and_checks": ["Plane-wave PAW DFT on slabs in the DFT code, with no zero-point terms. A learned potential proposed the structures, r²SCAN+rVV10 converged them, and any other method is a single point on those. This sort of step hasn't been checked against measurements. In a related check of 14 measured bonds of H, O, Cl and I atoms to metals, r²SCAN+rVV10 overbound by a mean 12% (28% in the four with a halogen), where RPBE erred by 5%. RPBE has no dispersion term, so can put a state that dispersion binds, as it does a large adsorbed molecule, far too high. The methods' agreement is therefore also counted without it."], "members": [{"member": "F", "note": "Its own record lists a doubt.", "r²SCAN+rVV10": 2.84, "rev-vdW-DF2": 2.39, "RPBE": 1.44}, {"member": "Cl", "note": "Its own record lists a doubt.", "r²SCAN+rVV10": 3.28, "rev-vdW-DF2": 2.75, "RPBE": 1.57}, {"member": "Br", "note": "Its own record lists a doubt.", "r²SCAN+rVV10": 3.47, "rev-vdW-DF2": 2.9, "RPBE": 1.66}, {"member": "I", "note": "Its own record lists a doubt.", "r²SCAN+rVV10": 3.78, "rev-vdW-DF2": 3.14, "RPBE": 1.75}], "agreement": {"margin": 0.03, "all methods but RPBE": {"on_each_member's_sign": {"agree": 4, "disagree": 0}, "on_each_pair's_order": {"agree": 6, "disagree": 0}}, "all methods": {"on_each_member's_sign": {"agree": 4, "disagree": 0}, "on_each_pair's_order": {"agree": 6, "disagree": 0}}, "rev-vdW-DF2 against r²SCAN+rVV10": {"on_each_member's_sign": {"agree": 4, "disagree": 0}, "on_each_pair's_order": {"agree": 6, "disagree": 0}, "mean_difference": -0.547, "mean_absolute_difference_as_percent_of_the_mean_size": 16.4, "mean_absolute_difference_in_changes_between_members_as_percent_of_their_mean_size": 20.3}, "RPBE against r²SCAN+rVV10": {"on_each_member's_sign": {"agree": 4, "disagree": 0}, "on_each_pair's_order": {"agree": 6, "disagree": 0}, "mean_difference": -1.74, "mean_absolute_difference_as_percent_of_the_mean_size": 52.0, "mean_absolute_difference_in_changes_between_members_as_percent_of_their_mean_size": 66.1}}}]}